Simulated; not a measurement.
{"formula": "Cs3Bi7Se12", "space_group": "Cm", "property": "relaxed structure and formation energy", "method": {"name": "r²SCAN+rVV10", "program": "dft", "known_error": "On compounds with a large volume per atom in our tests, it missed measured formation enthalpies by 0.06 eV per atom and volumes by 1.7% on average. Its competing phases and elements may have used any of our builds. Put on one zero, their energies agreed within 0.13 meV per atom in nine of ten, but about one magnetic run in fifty ended in another state."}, "notes": ["The values with spin–orbit coupling rest on a further run, with no atom moved. All the others leave it out. In our tests on four compounds of Pb, formation energies lay 0.12 eV per atom below measured enthalpies on average without the coupling, and 0.03 below with it.", "The hull is built from a list of measured and predicted phases of these elements, in the same method. Most of those were relaxed by a learned potential and then loosely by DFT, which in a few left the potential's cell as it was.", "Without spin–orbit coupling, which lowers free atoms of Tl, Pb, Bi and Po, the cohesive energy is too high.", "A label such as Cs1 counts that element's sites, in the structure's order.", "The formation energy is relative to bcc Cs, rhombohedral Bi and trigonal Se.", "Our list of phases has no other structure of this formula, so none was compared.", "Its band edges weren't searched for again with spin–orbit coupling, so its gap with that may be too wide. Its two gaps alone don't show whether spin–orbit coupling has inverted the bands.", "Without spin–orbit coupling, the gap in r²SCAN+rVV10 of a compound of Pb, Bi or Po can be far wider than the real one, as it is in PbTe and Bi₂Te₃.", "With spin–orbit coupling a gap in r²SCAN+rVV10 is usually too narrow, unless the bands are inverted, so it needn't be nearer the real one than the gap without."], "values": {"formation_energy_eV_per_atom": -0.725, "energy_above_hull_meV_per_atom": 3, "cohesive_energy_eV_per_atom": 3.12, "band_gap_eV": 0.91, "gap_is_direct": true, "least_direct_gap_eV": 0.91, "density_g_per_cm3": 6.43, "volume_Å3_per_atom": 32.98, "magnetic_order": "none", "formation_energy_with_spin_orbit_eV_per_atom": -0.638, "band_gap_with_spin_orbit_eV": 0.37, "least_direct_gap_with_spin_orbit_eV": 0.37, "dimensions_of_bonding": 3, "is_polar": true, "nearest_neighbours_Å": {"Bi–Se": 2.77, "Cs–Se": 3.54}, "neighbours": {"Cs1 and Cs2": "8 Se at 3.55 to 3.82 Å", "Cs3": "6 Se at 3.54 to 3.79 Å [distorted CsSe₆ trigonal prism]", "Bi1, Bi2, Bi4, Bi5 and Bi7": "6 Se at 2.79 to 3.13 Å [BiSe₆ octahedron, uneven bonds, angles 83 to 95°]", "Bi3 and Bi6": "6 Se at 2.77 to 3.22 Å [BiSe₆ octahedron, uneven bonds, angles 81 to 98°]", "Se1 and Se4": "4 Bi at 2.88 to 3.04 Å and 1 Cs at 3.59 to 3.71 Å", "Se2, Se3, Se9 and Se10": "3 Bi at 2.79 to 2.97 Å and 2 Cs at 3.54 to 3.76 Å", "Se5 and Se12": "2 Bi at 2.77 to 2.78 Å (98° apart) and 3 Cs at 3.55 to 3.82 Å", "Se6 and Se11": "6 Bi at 2.99 to 3.22 Å", "Se7 and Se8": "3 Bi at 2.86 to 2.99 Å and 3 Cs at 3.72 to 3.80 Å"}, "lowest_mixture_of_other_formulas": [{"formula": "Cs2Bi4Se7", "space_group": "P2_1/m", "share_of_atoms": 0.591, "formation_energy_eV_per_atom": -0.76, "structure_is_from": "the Materials Project"}, {"formula": "CsBi3Se5", "space_group": "Pnma", "share_of_atoms": 0.409, "formation_energy_eV_per_atom": -0.682, "structure_is_from": "the Materials Project"}], "energy_above_that_mixture_meV_per_atom": 3}, "measured": ["Measured at 293 K: a = 27.733 Å, b = 4.177 Å, c = 13.286 Å and β = 107.90° (Revue de Chimie Minerale 22, 676, 1985; COD 1518091). The relaxed volume is 0.9% smaller. In the measured cell, the relaxed fractional coordinates put every atom within 0.21 Å of its measured place. One Cs atom's 4 nearest Cs in the measured crystal lie at a mean of 4.37 Å, and in the relaxed one the same atoms lie at a mean of 4.52 Å. Either the calculation or the measurement may be at fault, since published coordinates are often much less sure than the cell.", "Measured: volume 33.29 Å³/atom (293 K, diffraction)."], "structure": {"cell": {"a": 27.339, "b": 4.199, "c": 13.262, "beta": 107.61}, "sites": [["Cs", "2a", 0, 0, 0], ["Cs", "2a", 0.2717, 0, 0.7462], ["Cs", "2a", 0.6141, 0, 0.3116], ["Bi", "2a", 0.1384, 0, 0.8854], ["Bi", "2a", 0.3207, 0, 0.4031], ["Bi", "2a", 0.3607, 0, 0.0935], ["Bi", "2a", 0.5544, 0, 0.6238], ["Bi", "2a", 0.7269, 0, 0.1418], ["Bi", "2a", 0.9163, 0, 0.6621], ["Bi", "2a", 0.9613, 0, 0.3578], ["Se", "2a", 0.0325, 0, 0.7569], ["Se", "2a", 0.0661, 0, 0.4746], ["Se", "2a", 0.2163, 0, 0.2927], ["Se", "2a", 0.2468, 0, 1.0058], ["Se", "2a", 0.4087, 0, 0.7932], ["Se", "2a", 0.44, 0, 0.4991], ["Se", "2a", 0.4715, 0, 0.2104], ["Se", "2a", 0.6194, 0, 0.0297], ["Se", "2a", 0.659, 0, 0.7477], ["Se", "2a", 0.8093, 0, 0.5466], ["Se", "2a", 0.8415, 0, 0.2596], ["Se", "2a", 0.8654, 0, 0.9599]], "relaxed_in": "r²SCAN+rVV10", "before_relaxation": {"source": "a measured one from the Crystallography Open Database", "space_group": "Cm", "cell": {"a": 27.733, "b": 4.177, "c": 13.286, "beta": 107.9}, "sites": [["Cs", "2a", 0, 0, 0], ["Cs", "2a", 0.271, 0, 0.7458], ["Cs", "2a", 0.6056, 0, 0.2896], ["Bi", "2a", 0.138, 0, 0.8652], ["Bi", "2a", 0.3159, 0, 0.3928], ["Bi", "2a", 0.358, 0, 0.0867], ["Bi", "2a", 0.5475, 0, 0.6163], ["Bi", "2a", 0.7235, 0, 0.1295], ["Bi", "2a", 0.913, 0, 0.6591], ["Bi", "2a", 0.9551, 0, 0.353], ["Se", "2a", 0.0286, 0, 0.7537], ["Se", "2a", 0.0577, 0, 0.465], ["Se", "2a", 0.2133, 0, 0.2808], ["Se", "2a", 0.2424, 0, 0.9921], ["Se", "2a", 0.4049, 0, 0.7911], ["Se", "2a", 0.4345, 0, 0.4957], ["Se", "2a", 0.4638, 0, 0.2053], ["Se", "2a", 0.618, 0, 0.0146], ["Se", "2a", 0.653, 0, 0.7312], ["Se", "2a", 0.8072, 0, 0.5405], ["Se", "2a", 0.8365, 0, 0.2501], ["Se", "2a", 0.8661, 0, 0.9547]]}}, "notes_on_the_results": {"notes": ["DFT reaches this structure both by itself and after a learned potential has taken the relaxation's first steps. No distortion of lower symmetry was looked for, except any that an order of spins or orbitals brings, so the crystal may be unstable against one.", "Through its 6 Se, each Bi shares edges with 6 to 9 Bi, and corners with 1 to 3 Bi (Bi–Se–Bi 169 to 176°). That count leaves out Cs.", "The relaxed crystal is itself among the listed phases, one from the Materials Project, and the Materials Project or the COD lists a sample in its space group.", "No moments survive from a start with parallel spins.", "The band gap is direct, at the zone-boundary point k = (1, 0, 0). Here k is in the reciprocal axes of the conventional cell."]}, "run_times": {"relaxation_and_ground_state": ["The learned potential PET-MAD, first guess at the structure, which DFT may not use (22 atoms): 11 s on 4 vCPUs (Intel Xeon).", "r²SCAN+rVV10 single point, 3 runs (22 atoms, 20 k-points): from 48 s to 78 s (spin-polarised) on 4 vCPUs (Intel Xeon 6975P-C), summing to 3.0 min.", "r²SCAN+rVV10 single point (22 atoms, 60 k-points): 32 s on 16 vCPUs (AMD EPYC).", "r²SCAN+rVV10 relaxation (22 atoms, 40 k-points, 6 steps): 5 s on one H100 GPU.", "r²SCAN+rVV10 relaxation (22 atoms, 20 k-points, 5 steps): 32 s on 16 vCPUs (AMD EPYC).", "r²SCAN+rVV10 single point with band energies (22 atoms, 40 k-points, bands at 69 k-points): 74 s on 16 vCPUs (AMD EPYC).", "r²SCAN+rVV10 single point with band energies (22 atoms, 40 k-points, bands at 16 k-points): 2.6 min on 4 vCPUs (Intel Xeon Platinum 8259CL).", "r²SCAN+rVV10+SOC single point with band energies (22 atoms, 20 k-points, bands at 8 k-points): 61 s on 16 vCPUs (AMD EPYC).", "Together these used 76 vCPU-minutes and 5 s of an H100."]}}